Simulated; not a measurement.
{"molecule": "WI3", "what": "How tungsten triiodide ionises, takes up an electron and breaks into ions, in the gas", "formula": "I3W", "about": "Each species is calculated as one molecule in vacuum, in its lowest form found. Molecules are chosen to fill series, and some have never been made.", "series": ["The ions of MI3, in the gas", "The ions of WX3, in the gas", "The ions of WIₙ, in the gas", "Ions by the loss of I from MI3, in the gas", "Ions by the loss of X from WX3, in the gas", "Ions by the loss of I from WIₙ, in the gas"], "method": {"program": "PySCF 2.15.1, with density fitting. Our own code converges most of its orbitals, by direct minimisation, moves the atoms, and does some of its sums in a faster order.", "structures": "Relaxed in ωB97X-D3(BJ) and def2-TZVP (def2-SVP on C and H past 12 atoms), with core potentials beyond Kr, and with diffuse s and p functions for an anion. Differences of its forces gave the harmonic vibrations. Hirshfeld's charges and spins rest on spherical, spin-restricted Hartree–Fock atoms in their ground configurations, with fractional fillings.", "search": "A neutral's shapes, conformers and spins were searched with the learned potential OrbMol-v2, and then with DFT. Each ion was relaxed in its likely spins, first in def2-SVP, from the neutral's structure, from forms that the potential proposed and, with up to 8 atoms, from stretched and bent ones. It's the lowest form that any start reached, even if its bonds changed. Other isomers weren't searched for, and may lie lower.", "energies": "Differences of single points on those structures, with all electrons and scalar relativity (X2C), in x2c-TZVPPall with diffuse s, p and d functions (on H, x2c-TZVPall with a diffuse s). Each electronic state is the lowest found in ωB97X-D3(BJ), and the other methods start from it. Open shells are unrestricted, and so is a singlet where that was found to lower it. The main method is ωB97M-V, whose VV10 term is added after convergence, and B2GP-PLYP is a double hybrid. Each species has the spin that is lowest in ωB97M-V, unless all three other functionals put another lower. PBE0, and r²SCAN more so, tend to spread a hole or an extra electron too widely, which makes such ions too stable. An anion counts only if it holds its electron, in ωB97M-V and at its own structure, since the energy of one that doesn't depends on the basis.", "CCSD(T)": "On BHandHLYP's determinant of the same state, in x2c-QZVPPall with diffuse s to f functions (on H, x2c-TZVPPall with diffuse s and p). The empty orbitals are cut to the natural ones with fillings over about 10⁻⁴, and MP2 adds the rest. The valence is correlated, with the outer core of groups 1 to 12 and the filled d shell of groups 13 and 14. It isn't extrapolated to a complete basis.", "shared_terms": "Every method's value includes the same spin–orbit shift, from two-component X2C with Boettger's screening, in a split-valence basis, with 30% exact and 70% non-collinear Slater exchange, whose spin part is scaled where a transition metal's spin would otherwise change. In tests that scaling itself lowered a state by up to 0.14 eV (2% of an ionisation energy), and which states had it isn't recorded. The shift can also miss much of a degenerate level's lowering, which matters most in small radicals of heavy metals. Adiabatic values and thresholds are for 0 K, with the same unscaled zero-point energies. Vertical ones have none. An affinity is positive where the anion lies below the neutral.", "neutrals_whose_search_was_refined_in_PBE0-D3(BJ)_in_dft": ["WI3", "WI2"]}, "checks_against_measurements": ["On 24 measured vertical ionisation energies of transition metals' compounds (d⁰ and d¹⁰ halides and oxides, metallocenes and two carbonyls), ωB97M-V is off by a mean of 0.22 eV (2.3%), which passes the limit of 5% that was set beforehand, as do its trends. It had no case like this one, so this counts as unchecked.", "On 23 measured adiabatic ionisation energies of transition metals' compounds (small oxides, carbonyls, Cp compounds and three monofluorides), ωB97M-V is off by a mean of 0.22 eV (2.9%), which passes the limit of 5% that was set beforehand, as do its trends. It had no case like this one, so this counts as unchecked.", "On 36 measured adiabatic electron affinities of transition metals' compounds (mostly oxides and carbonyls, with only two halides), ωB97M-V is off by a mean of 0.20 eV (9.8%), which passes the limit of 12% that was set beforehand, as do its trends. It had no case like this one, so this counts as unchecked.", "On 14 measured vertical detachment energies (two thirds of them of metal halides' closed-shell anions), ωB97M-V is off by a mean of 0.13 eV (2.7%), but that is too few to judge. It gave no value for 1 more. Its mean signed error is -2.0%, and its largest is 0.22 eV. Its differences between related molecules are 17% off, and 5 of the 5 that are clearly not zero have the right sign. The other methods' mean errors are PBE0-D3(BJ) 11.1% on 14, r²SCAN-D4 15.0% on 14, B2GP-PLYP-D3(BJ) 5.4% on 14, CCSD(T) 1.2% on 14.", "On 16 measured thresholds of dissociative ionisation (of halomethanes, three hydrides and three carbonyls), ωB97M-V is off by a mean of 0.25 eV (2.1%), which passes the limit of 3% that was set beforehand, as do its trends. It had no case like this one, so this counts as unchecked.", "Vertical affinities and the other thresholds have no check of their own."], "check_of_the_search": "120 of these molecules, of up to 25 atoms, were drawn at random and calculated again from other starts, with twice the search. Of 63 main-group ones, 59 kept their ionisation energies and adiabatic affinity within 0.05 eV (about 0.5% of an ionisation energy), and in 1 a value changed by over 0.2 eV or only one search found the ion. Of 57 with a transition metal, 54 kept their ionisation energies and adiabatic affinity within 0.05 eV (about 0.5% of an ionisation energy), and in none a value changed by over 0.2 eV or only one search found the ion.", "check_in_a_second_code": "Psi4 1.11 repeated ωB97M-V's single points for 56 small molecules drawn at random, from its own first guess and with no search for the electronic state. Of 99 adiabatic ionisation energies and affinities, 88 agree within 0.02 eV (about 0.2% of an ionisation energy, or 1% of an affinity), and 9 differ by over 0.1 eV. In 8 of those Psi4's total energies are the higher, as they would be if it stopped in a higher state. The median difference is 0.3 meV. ", "doubts": ["ωB97X-D3(BJ)'s bonds from iodine to heavy atoms are often 1 to 2% shorter than PBE0-D3(BJ)'s, and probably too short and stiff. We estimate that this lowers every method's vertical affinity and detachment energy by about 0.05 eV for each iodine, and by up to 0.3 eV (10 to 17%) in SnI4.", "Some of these results are doubtful; see the notes after them."], "ionisation": {"vertical_ionisation_energy": {"eV": {"ωB97M-V": 7.89, "PBE0-D3(BJ)": 7.65, "r²SCAN-D4": 7.46, "B2GP-PLYP-D3(BJ)": 7.41, "CCSD(T)": 7.55}, "agreement": "They agree on its sign, and span 0.48 eV (6% of ωB97M-V's).", "of_which_eV": {"spin–orbit": -0.19}}, "adiabatic_ionisation_energy": {"eV": {"ωB97M-V": 7.84, "PBE0-D3(BJ)": 7.62, "r²SCAN-D4": 7.47, "B2GP-PLYP-D3(BJ)": 7.4, "CCSD(T)": 7.58}, "agreement": "They agree on its sign, and span 0.44 eV (6% of ωB97M-V's).", "of_which_eV": {"zero-point": 0.0, "spin–orbit": -0.15}}, "the_ion's_relaxation_from_the_neutral's_structure_in_ωB97M-V_eV": -0.09, "the_orbital_that_is_emptied_in_ωB97M-V": {"percent_on": {"W 5d": 67, "I 5p": 31}, "rms_radius_Å": 1.9, "without_that_electron_it_is_a": "triplet"}}, "attachment": {"vertical_electron_affinity": {"eV": {"ωB97M-V": 2.07, "PBE0-D3(BJ)": 1.96, "r²SCAN-D4": 1.88, "B2GP-PLYP-D3(BJ)": 1.81, "CCSD(T)": 1.93}, "agreement": "They agree on its sign, and span 0.26 eV (13% of ωB97M-V's).", "of_which_eV": {"spin–orbit": 0.02}}, "adiabatic_electron_affinity": {"eV": {"ωB97M-V": 2.49, "PBE0-D3(BJ)": 2.33, "r²SCAN-D4": 2.26, "B2GP-PLYP-D3(BJ)": 2.21, "CCSD(T)": 2.37}, "agreement": "They agree on its sign, and span 0.28 eV (11% of ωB97M-V's).", "of_which_eV": {"zero-point": 0.01, "spin–orbit": -0.06}}, "anion's_vertical_detachment_energy": {"eV": {"ωB97M-V": 2.8, "PBE0-D3(BJ)": 2.65, "r²SCAN-D4": 2.56, "B2GP-PLYP-D3(BJ)": 2.52, "CCSD(T)": 2.63}, "agreement": "They agree on its sign, and span 0.28 eV (10% of ωB97M-V's).", "of_which_eV": {"spin–orbit": -0.07}}, "the_ion's_relaxation_from_the_neutral's_structure_in_ωB97M-V_eV": -0.49, "the_extra_electron's_orbital_in_the_relaxed_anion_in_ωB97M-V": {"percent_on": {"W 5d": 62, "I 5p": 32}, "rms_radius_Å": 2.1, "without_that_electron_it_is_a": "quartet"}}, "breaking": {"a_threshold_is": "The least energy that an electron has to bring, for two parts at rest in their lowest forms. An ion can appear later than that, since no barrier or rate of breaking is calculated, and attachment happens only at the molecule's resonances, which aren't calculated either. A negative threshold means that the step gives out energy. To break a bond into neutrals or an ion pair, an electron usually has to excite the molecule first, which can take several eV more than the energy given. Only the breaks that are listed were calculated, and another, such as one within a ligand or the loss of H2 or HX, may need less.", "breaks": [{"parts": [{"species": "WI2", "name": "tungsten diiodide", "spins": {"WI2": "quintet", "WI2⁺": "quartet", "WI2⁻": "sextet"}, "in_ωB97M-V_eV": {"adiabatic ionisation energy": 7.84, "adiabatic electron affinity": 2.35}}, {"species": "I", "name": "iodine atom", "spins": {"I": "doublet", "I⁺": "triplet", "I⁻": "singlet"}, "in_ωB97M-V_eV": {"adiabatic ionisation energy": 10.32, "adiabatic electron affinity": 2.92}}], "thresholds": [{"bond dissociation energy at 0 K": "WI3 → WI2 + I", "eV": {"ωB97M-V": 2.94, "PBE0-D3(BJ)": 3.1, "r²SCAN-D4": 3.12, "B2GP-PLYP-D3(BJ)": 3.3, "CCSD(T)": 3.0}, "agreement": "They agree on its sign, and span 0.36 eV (12% of ωB97M-V's).", "of_which_eV": {"zero-point": -0.02, "spin–orbit": -0.27}}, {"dissociative ionisation": "e⁻ + WI3 → WI2⁺ + I + 2 e⁻", "eV": {"ωB97M-V": 10.78, "PBE0-D3(BJ)": 10.79, "r²SCAN-D4": 10.7, "B2GP-PLYP-D3(BJ)": 10.83, "CCSD(T)": 10.62}, "agreement": "They agree on its sign, and span 0.21 eV (2% of ωB97M-V's).", "of_which_eV": {"zero-point": -0.02, "spin–orbit": -0.3}, "dissociation_energy_of_WI3⁺_into_these_in_ωB97M-V_eV": 2.94}, {"dissociative ionisation": "e⁻ + WI3 → WI2 + I⁺ + 2 e⁻", "eV": {"ωB97M-V": 13.27, "PBE0-D3(BJ)": 13.46, "r²SCAN-D4": 13.5, "B2GP-PLYP-D3(BJ)": 13.57, "CCSD(T)": 13.25}, "agreement": "They agree on its sign, and span 0.32 eV (2% of ωB97M-V's).", "of_which_eV": {"zero-point": -0.02, "spin–orbit": -0.48}, "dissociation_energy_of_WI3⁺_into_these_in_ωB97M-V_eV": 5.43}, {"dissociative attachment": "e⁻ + WI3 → WI2⁻ + I", "eV": {"ωB97M-V": 0.59, "PBE0-D3(BJ)": 0.75, "r²SCAN-D4": 0.82, "B2GP-PLYP-D3(BJ)": 1.06, "CCSD(T)": 0.63}, "agreement": "They agree on its sign, and span 0.47 eV (80% of ωB97M-V's).", "of_which_eV": {"zero-point": -0.03, "spin–orbit": -0.17}, "dissociation_energy_of_WI3⁻_into_these_in_ωB97M-V_eV": 3.08}, {"dissociative attachment": "e⁻ + WI3 → WI2 + I⁻", "eV": {"ωB97M-V": 0.02, "PBE0-D3(BJ)": 0.13, "r²SCAN-D4": 0.12, "B2GP-PLYP-D3(BJ)": 0.39, "CCSD(T)": 0.06}, "agreement": "They leave its sign open, as one is within 0.05 eV of zero, and span 0.37 eV.", "of_which_eV": {"zero-point": -0.02, "spin–orbit": 0.03}, "dissociation_energy_of_WI3⁻_into_these_in_ωB97M-V_eV": 2.5}, {"ion pair": "e⁻ + WI3 → WI2⁺ + I⁻ + e⁻", "eV": {"ωB97M-V": 7.86, "PBE0-D3(BJ)": 7.82, "r²SCAN-D4": 7.7, "B2GP-PLYP-D3(BJ)": 7.91, "CCSD(T)": 7.68}, "agreement": "They agree on its sign, and span 0.23 eV (3% of ωB97M-V's).", "of_which_eV": {"zero-point": -0.02, "spin–orbit": 0.01}}]}], "notes": ["In ωB97M-V the lowest dissociative ionisation here is e⁻ + WI3 → WI2⁺ + I + 2 e⁻, at 10.78 eV. It's the lowest in the other methods too.", "In ωB97M-V the lowest dissociative attachment here is e⁻ + WI3 → WI2 + I⁻, at 0.02 eV. It's the lowest in the other methods too."]}, "structures": [{"species": "WI3", "spin": "quartet", "⟨S²⟩_in_ωB97M-V": 3.77, "spins_relaxed": ["doublet", "quartet"], "in_ωB97X-D3(BJ)": {"parts": [{"part": "W", "count": 1, "Hirshfeld_charge_e": 0.21, "Hirshfeld_spin": 2.67}, {"part": "I", "count": 3, "distances_Å": {"W–I": 2.557}, "Hirshfeld_charge_e": -0.07, "Hirshfeld_spin": 0.11}], "angles_degrees": {"I–W–I": [120]}, "zero_point_energy_eV": 0.052, "harmonic_wavenumbers_cm⁻¹": "36 46 47 188 257 257", "atoms_Å": "W 0.000 0.000 0.000; I -0.454 1.269 -2.173; I -1.822 -0.177 1.785; I 2.277 -1.095 0.387"}}, {"species": "WI3⁺", "spin": "triplet", "⟨S²⟩_in_ωB97M-V": 2.03, "spins_relaxed": ["singlet", "triplet", "quintet"], "electronic_energies_of_other_low_spins_over_this_one_eV": {"singlet": {"ωB97M-V": 0.13, "PBE0-D3(BJ)": 0.23, "r²SCAN-D4": 0.13, "B2GP-PLYP-D3(BJ)": 0.13, "note": "This is a mixture of spins (⟨S²⟩ is 0.67 in ωB97M-V), so the pure singlet's gap may differ much."}}, "starts_relaxed": {"by the learned potential": 54, "by DFT": 16}, "in_ωB97X-D3(BJ)": {"parts": [{"part": "W", "count": 1, "Hirshfeld_charge_e": 0.4, "Hirshfeld_spin": 1.84}, {"part": "I", "count": 2, "distances_Å": {"W–I": 2.484}, "Hirshfeld_charge_e": 0.22, "Hirshfeld_spin": 0.01}, {"part": "I", "count": 1, "distances_Å": {"W–I": 2.501}, "Hirshfeld_charge_e": 0.16, "Hirshfeld_spin": 0.16}], "angles_degrees": {"I–W–I": [115, 116, 129]}, "zero_point_energy_eV": 0.054, "harmonic_wavenumbers_cm⁻¹": "26 28 53 213 266 283", "atoms_Å": "W 0.000 0.000 0.000; I -0.272 1.203 -2.156; I -1.636 -0.278 1.847; I 2.240 -1.054 0.355"}}, {"species": "WI3⁻", "spin": "quintet", "⟨S²⟩_in_ωB97M-V": 6.02, "spins_relaxed": ["singlet", "triplet", "quintet"], "starts_relaxed": {"by the learned potential": 54, "by DFT": 16}, "in_ωB97X-D3(BJ)": {"parts": [{"part": "W", "count": 1, "Hirshfeld_charge_e": 0.02, "Hirshfeld_spin": 3.47}, {"part": "I", "count": 2, "distances_Å": {"W–I": 2.663}, "Hirshfeld_charge_e": -0.35, "Hirshfeld_spin": 0.19}, {"part": "I", "count": 1, "distances_Å": {"W–I": 2.659}, "Hirshfeld_charge_e": -0.32, "Hirshfeld_spin": 0.15}], "angles_degrees": {"I–W–I": [96, 131, 133]}, "zero_point_energy_eV": 0.043, "harmonic_wavenumbers_cm⁻¹": "21 47 52 154 200 212", "atoms_Å": "W 0.000 0.000 0.000; I 0.042 1.214 -2.370; I -1.873 -0.271 1.868; I 2.507 -0.883 -0.076"}}], "notes_on_the_results": {"doubts": ["The spin–orbit shift, which is only rough for a transition metal's ions, is 0.48 eV for e⁻ + WI3 → WI2 + I⁺ + 2 e⁻.", "The singlet of WI3⁺ lies too close to its triplet to be sure of its spin."]}, "run_times": ["ωB97X-D3(BJ) relaxations of a neutral species, with its vibrations, and its single points in four functionals and with spin–orbit coupling, and its ions at that structure, its Hartree–Fock orbitals and its dipole in small fields, in PySCF, 2 runs (3 to 4 atoms): 636 to 1,119 s each on 8 vCPUs (AMD EPYC).", "CCSD(T) in a quadruple-zeta basis, in PySCF, 6 runs (4 atoms): 735 to 1,241 s each on 16 vCPUs (AMD EPYC, Intel Xeon).", "search over the ions' shapes, conformers and spins, with the learned potential OrbMol-v2, 2 runs (3 to 4 atoms): 20 to 28 s each on 4 vCPUs (AMD EPYC).", "ωB97X-D3(BJ) relaxations of a cation, with its vibrations, and its single points in four functionals and with spin–orbit coupling, in PySCF, 2 runs (3 to 4 atoms): 540 to 1,550 s each on 8 vCPUs (AMD EPYC).", "ωB97X-D3(BJ) relaxations of an anion, with its vibrations, and its single points in four functionals and with spin–orbit coupling, in PySCF, 2 runs (3 to 4 atoms): 1,145 to 1,426 s each on 8 vCPUs (AMD EPYC).", "CCSD(T) in a quadruple-zeta basis, in PySCF, 6 runs (3 atoms): 220 to 442 s each on 8 vCPUs (AMD EPYC, Intel Xeon).", "ωB97X-D3(BJ) relaxations of a neutral species, with its vibrations, and its single points in four functionals and with spin–orbit coupling, and its ions at that structure, its Hartree–Fock orbitals and its dipole in small fields, in PySCF (1 atoms): 43 s on 4 vCPUs (AMD EPYC).", "CCSD(T) in a quadruple-zeta basis, in PySCF, 3 runs (1 atoms): 11 to 45 s each on 4 vCPUs (AMD EPYC).", "ωB97X-D3(BJ) relaxations of a cation, with its vibrations, and its single points in four functionals and with spin–orbit coupling, in PySCF (1 atoms): 61 s on 4 vCPUs (AMD EPYC).", "ωB97X-D3(BJ) relaxations of an anion, with its vibrations, and its single points in four functionals and with spin–orbit coupling, in PySCF (1 atoms): 39 s on 4 vCPUs (AMD EPYC)."]}